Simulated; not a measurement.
{"property": "capture of carriers at a defect's level", "host": "wurtzite GaN", "formula": "GaN", "space_group": "P6_3mc", "defect": "Mn on a site of Ga next to an interstitial F", "symbol": "Mn_Ga–F_i", "level": "(+2/+1)", "method": "Every value is calculated by DFT, and not measured, in our plane-wave PAW DFT code. Each is under its method's name: the screened hybrid HSE06; DD-r²SCAN, which is r²SCAN with a share of 1/ε∞ = 0.184 of unscreened exact exchange; the middle-range hybrid HISS; or plain r²SCAN, whose gap is too narrow. The cell has 156 sites, on r²SCAN's lattice, with one mean-value k-point and smooth cutoffs centred on 510 eV (HSE06 and HISS) and 570 eV (DD-r²SCAN and r²SCAN). Each charge's start came from a search of many sites, shapes and spins in r²SCAN and HSE06, on an earlier build. HSE06 relaxed those starts. To find two states that a downhill path joins, one charge's structure is then given the other charge and relaxed. Each method relaxed both states at those spins, and followed each along the line through the minima, with closed shells kept unpolarised. Lower electronic states were searched for at both minima's structures, and not at the other points. The points take a looser SCF tolerance than the default, which moved a test's energy by under 0.2 meV. Where the carrier leaves its orbital on the defect, the difference of the two curves is extended as a straight line. Levels have Kumagai and Oba's correction (Phys. Rev. B 89, 195205), and count from that method's own band edges. The ions beyond the cell are added, as a second vibration that a point charge displaces, to the relaxation energies, Huang–Rhys factors, light, barriers and cross-sections. Cross-sections follow Alkauskas, Yan and Van de Walle (Phys. Rev. B 90, 075202), on each method's anharmonic curves. All take HSE06's electron–phonon coupling with the bands within 26 meV of the edge, uncorrected for the cell's charge, and a point charge's Sommerfeld factor at HSE06's harmonic mean mass. That analysis is by our own code. There is no spin–orbit coupling, dispersion term, vibrational entropy or narrowing of the gap by vibrations.", "lab_check": {"result": "This kind missed most of the marks that were set before it was compared with measurements. Only its levels passed. The figures are HSE06's, mostly for Si, Ge and GaN, and no gate oxide or silicon nitride was checked.", "levels": "Passed in HSE06 and DD-r²SCAN, and missed in the other two. 55 of 57 were found, and missed by 0.13 eV on average (10% of the gap), and by up to 0.67. DD-r²SCAN's missed by 0.13, HISS's by 0.18 and r²SCAN's by 0.28. Differences within a host missed by 0.14 eV, which is 90% of their mean size, though those over 0.2 eV had the right sign in 93% of pairs. The only three in oxides (Ga₂O₃ and ZnO) were all about 0.4 eV too shallow (34 to 71% of their depth). HSE06's gaps of GaN and AlN are 8% too narrow, and the other hybrids' 5 to 16% too wide. Oxides' gaps may be further off.", "relaxation_energies": "Missed. 20 were too large by 0.17 eV on average (53% of the measured mean), as an offset and not a factor, and the other hybrids' were larger still. In GaN about 0.07 eV of that comes from how the measured ones are defined. Changes within a host were good to 28%, and those over 0.1 eV had the right sign in 96% of pairs. Ten phonon energies were 37% too low, largely as they leave out the ions beyond the cell.", "light": "Missed. All 16 energies were too low, by 0.45 eV on average (17%; DD-r²SCAN's missed by 12% and HISS's by 11%) and by up to 1.3 in ZnO, though changes over 0.2 eV within a host all had the right sign. Ten widths in GaN were within 11% on average, but their order was unreliable.", "cross_sections": "Missed badly. 30 of 44 got a value. The 16 that release under three times their relaxation energy were off by a median factor of 10, and by up to 10⁵. The other 14 were off by a median factor of about 6,000, and by up to 10¹⁰ or more, nearly all too low, as were all 7 at attractive centres.", "barriers": "Missed. The cross-sections' own had a value for only 11, which missed by 0.02 eV on average, or as much as their size. Of the 16 classical barriers on the curves, 8 were under 0.1 eV, and the rest were 0.12 to 2.3 eV. So a high barrier or a small cross-section here doesn't show that the real capture is slow."}, "known_error": "A random sample, of 69 levels of 25 defects, was repeated in HSE06 in a cell about twice as large, at one k-point. In gaps over 2 eV the levels moved by 0.3% of the gap on average, the relaxation energies by 1.5% of their mean and the barriers by 5% of theirs. In narrower gaps those were 1.3%, 7% and 27%, the last mostly in a few cases. Cross-sections typically moved under twofold, but at worst by over 10⁵ (in Ge). By the later, fuller set of those repeats, about one in nine distances between the minima, and one in seven Huang–Rhys factors, moved by 10% or more. Searching 26 crossings in all coordinates changed their barriers by about 20% of their mean, and lowered 5 by over 0.1 eV. In a small cell, VASP's HSE06 repeated 172 sums of the two relaxation energies to 0.3% of their mean in the wider gaps, and to 0.5% in the narrower. In one more it ended in another electronic state, and was 55% higher. A barrier that rests on an extended curve is rough. Searching 61 defects again, with three times the random moves, found a lower state at 7 of their 183 stable charges (4%).", "definitions": "Q is the mass-weighted distance along the straight line from the higher charge's minimum (x = 0) to the lower's (x = 1). A charge's relaxation energy is its energy at the other's structure above its own minimum. Its phonon energy is from the cell's curvature along Q about that minimum, and its Huang–Rhys factor counts the phonons in its relaxation. A barrier on the curves is the least classical energy at which the two states meet, with the carrier at its band's edge. Tunnelling or a crossing off the line can make a real activation energy far lower, and a repulsive centre's field adds to it. Marcus's is (released − λ)²/4λ, for the mean relaxation energy λ, where the two are within twofold. A capture is inverted if it releases more than the final charge's relaxation energy. Light's energies are vertical ones, between the level and that band's edge. They're given where they lie in the gap and both charges keep the carrier on the defect, and don't show that it glows. A width is at half height, for a Gaussian. It takes one vibration along the line for all those in the cell, and so is narrower than they would give wherever soft and stiff ones both take part. A cross-section is for direct capture by many phonons alone, into one final structure, and is the coefficient over √(3kT/m), with the density-of-states mass. It leaves out capture through excited or hydrogen-like states, other vibrations, Auger capture and light, so a real one can be far larger. The carrier is taken to be in its band, though many oxides trap holes by themselves. A host's atom between the sites, with an empty site beside it, has sometimes just swung aside by about 1 Å, with its bonds whole. A small v is a vacancy.", "notes_with_values_in_HSE06_unless_they_name_another_method": ["Some of these results are doubtful; see the notes after them."], "band_gap_eV": {"HSE06": 3.21, "DD-r²SCAN": 3.69, "HISS": 4.06, "r²SCAN": 2.36}, "level_above_valence_band_eV": {"HSE06": 0.23, "DD-r²SCAN": 0.4, "HISS": 0.24, "r²SCAN": -0.02}, "distance_between_the_minima_u½Å": {"HSE06": 1.45, "DD-r²SCAN": 1.42, "HISS": 1.48, "r²SCAN": 6.09}, "longest_move_of_an_atom_Å": {"HSE06": 0.13, "DD-r²SCAN": 0.13, "HISS": 0.13, "r²SCAN": 0.94}, "part_of_each_relaxation_energy_from_ions_beyond_the_cell_eV": 0.14, "states": [{"charge": 2, "net_spin_μB": 1, "structure_in_HSE06": "One F lies between the sites, with 2 Ga at 1.91 Å and 1 N at 2.05 Å. One Mn lies on a 4-fold site of Ga, with 4 N at 1.55 to 1.90 Å. Those two atoms are 3.09 Å apart. Of the host's other atoms, these have drawn apart: Ga–N from 1.95 to 2.99 Å and N–Ga from 1.95 to 2.98 Å.", "relaxation_is_a_rough_one_from_an_extended_curve_in": "r²SCAN", "relaxation_energy_eV": {"HSE06": 0.61, "DD-r²SCAN": 0.58, "HISS": 0.62, "r²SCAN": 1.08}, "phonon_energy_meV": {"HSE06": 46, "DD-r²SCAN": 46, "HISS": 47, "r²SCAN": 25}, "Huang_Rhys_factor": {"HSE06": 12.0, "DD-r²SCAN": 11.0, "HISS": 12.0, "r²SCAN": 40.0}}, {"charge": 1, "net_spin_μB": 2, "structure_in_HSE06": "One F lies between the sites, with 2 Ga at 1.88 to 1.89 Å and 1 N at 2.13 Å. One Mn lies on a 4-fold site of Ga, with 4 N at 1.55 to 1.95 Å. Those two atoms are 3.17 Å apart. Of the host's other atoms, these have drawn apart: Ga–N from 1.95 to 2.97 Å and N–Ga from 1.95 to 2.93 Å.", "relaxation_energy_eV": {"HSE06": 0.69, "DD-r²SCAN": 0.7, "HISS": 0.78, "r²SCAN": 0.68}, "phonon_energy_meV": {"HSE06": 46, "DD-r²SCAN": 48, "HISS": 49, "r²SCAN": 24}, "Huang_Rhys_factor": {"HSE06": 13.0, "DD-r²SCAN": 13.0, "HISS": 15.0, "r²SCAN": 24.0}}], "electron_capture": {"reaction": "Mn_Ga–F_i(+2) + e⁻ → Mn_Ga–F_i(+1)", "centre": "attractive", "energy_released_eV": {"HSE06": 2.99, "DD-r²SCAN": 3.29, "HISS": 3.82, "r²SCAN": 2.38}, "barrier_rests_on_an_extended_curve_in": "HSE06, DD-r²SCAN and HISS", "barrier_on_the_curves_eV": {"HISS": "over 2.5", "r²SCAN": "not found, as too few points count"}, "Marcus's_barrier_eV": {"HSE06": 2.1, "DD-r²SCAN": "over 2.5", "HISS": "over 2.5", "r²SCAN": 0.64}, "emitted_light_eV": {"HSE06": 2.29, "DD-r²SCAN": 2.59, "HISS": 3.04, "r²SCAN": 1.7}, "its_width_at_0_K_eV": {"HSE06": 0.47, "DD-r²SCAN": 0.48, "HISS": 0.51, "r²SCAN": 0.3}, "doubts_on_the_cross_section": "In HSE06 the capture releases over three times its relaxation energy, where one vibration gives far too little, and other routes usually take over. An attractive centre often captures much faster through its hydrogen-like states.", "direct_multiphonon_cross_section_at_300_K_cm²": {"HSE06": "under 1e-24", "DD-r²SCAN": "under 1e-24", "HISS": "under 1e-24"}, "in_HSE06": {"coupling_eV_per_u½Å": 0.014, "coupling_taken_at": "Mn_Ga–F_i(+1)", "Sommerfeld_factor_at_300_K": 15.0}}, "hole_capture": {"reaction": "Mn_Ga–F_i(+1) + h⁺ → Mn_Ga–F_i(+2)", "centre": "repulsive", "energy_released_eV": {"HSE06": 0.23, "DD-r²SCAN": 0.4, "HISS": 0.24, "r²SCAN": -0.02}, "barrier_on_the_curves_eV": {"HSE06": 0.07, "DD-r²SCAN": 0.02, "HISS": 0.07}, "Marcus's_barrier_eV": {"HSE06": 0.07, "DD-r²SCAN": 0.02, "HISS": 0.08, "r²SCAN": 0.23}, "absorbed_light_that_frees_the_carrier_eV": {"HSE06": 0.92, "DD-r²SCAN": 1.1, "HISS": 1.02, "r²SCAN": 0.66}, "direct_multiphonon_cross_section_at_300_K_cm²": {"HSE06": 8.4e-18, "DD-r²SCAN": 5.9e-17, "HISS": 7.8e-18}, "its_range_among_the_hybrids_in_decades": 0.9, "in_HSE06": {"coupling_eV_per_u½Å": 0.054, "coupling_taken_at": "Mn_Ga–F_i(+2)", "Sommerfeld_factor_at_300_K": 0.0056, "coefficient_at_300_K_cm³_per_s": 8.5e-11, "cross_section_cm²": {"150 K": 1.1e-18, "450 K": 2.3e-17}, "its_activation_energy_near_300_K_eV": 0.07}}, "agreement_between_methods": {"the_level_lies": {"in the gap's lower half": "HSE06, DD-r²SCAN and HISS", "outside the gap": "r²SCAN"}, "the_lower_barrier_on_the_curves_is": {"the hole's": "HSE06, DD-r²SCAN and HISS"}, "the_electron's_capture_is": {"inverted": "HSE06, DD-r²SCAN, HISS and r²SCAN"}, "the_hole's_capture_is": {"not inverted": "HSE06, DD-r²SCAN, HISS and r²SCAN"}, "range_of_λ_among_the_hybrids_as_percent_of_its_mean": 9}, "atoms_in_HSE06": {"orbital_that_takes_the_carrier": "By Löwdin's projections at x = 0.5 and one k-point, which can make like atoms differ, it has 39% on Mn1 (mostly d), 15% on N4 (mostly p), 10% on N1 (mostly p), 9% on N2 (mostly p) and 9% on N3 (mostly p), and 2% on the half of the atoms that is furthest from the defect.", "bonds_and_near_distances_that_change_most_Å_from_+2_to_+1": ["N3–Mn1 1.818 → 1.918", "N2–Mn1 1.816 → 1.914", "N2–Ga6 2.042 → 1.958", "Ga5–N3 2.042 → 1.960", "N1–Ga3 2.042 → 1.983", "Ga4–N4 1.994 → 1.945"], "columns": "atom | place at x = 0, in Å from the defect's middle | move to x = 1, in Å | moments at x = 0 and 1, in μB | Bader charges likewise", "nearest_atoms": ["F1 | 0.34 0.19 1.50 | 0.10 0.05 0.06 | -0.06 -0.03 | -0.80 -0.81", "Mn1 | -0.34 -0.19 -1.50 | -0.07 -0.03 0.03 | 1.54 2.32 | 1.64 1.60", "N1 | -0.82 -0.47 -0.05 | -0.02 0.01 0.06 | -0.42 -0.42 | -0.73 -0.88", "N2 | -0.34 1.58 -1.90 | 0.04 0.06 0.01 | -0.01 0.02 | -1.52 -1.61", "N3 | 1.20 -1.08 -1.89 | 0.07 0.01 0.01 | -0.01 0.02 | -1.52 -1.61", "N4 | -1.92 -1.11 -2.01 | -0.10 -0.06 -0.01 | -0.03 0.02 | -1.47 -1.59", "Ga1 | 1.59 -1.24 1.53 | 0.00 0.00 -0.01 | 0.00 0.00 | 1.75 1.75", "Ga2 | -0.28 2.00 1.53 | 0.00 -0.01 -0.02 | 0.00 0.00 | 1.75 1.75", "Ga3 | -2.09 -1.21 1.37 | 0.01 0.01 -0.01 | -0.01 -0.01 | 1.70 1.70", "Ga4 | -1.91 -2.96 -1.26 | -0.02 0.00 0.00 | 0.01 0.01 | 1.70 1.70", "Ga5 | 2.88 -0.16 -1.21 | -0.01 -0.01 -0.02 | 0.00 0.01 | 1.69 1.70", "Ga6 | 1.30 2.58 -1.21 | -0.01 0.00 -0.02 | 0.00 0.01 | 1.69 1.70"]}, "curves_in_HSE06": {"columns": "x | Q in u½Å | the cell's energy in eV above its own minimum, of Mn_Ga–F_i(+2) | of Mn_Ga–F_i(+1). Brackets mark a point that the curve leaves out, as one charge's electrons are changing their state there or before it, and a dash one that wasn't obtained.", "points": ["-2.10 | -3.04 | 2.605 | (5.373)", "-1.56 | -2.26 | 1.408 | (3.669)", "-1.04 | -1.51 | 0.611 | 2.337", "-0.53 | -0.76 | 0.150 | 1.294", "0.00 | 0.00 | 0.000 | 0.550", "0.25 | 0.36 | 0.032 | 0.308", "0.50 | 0.72 | 0.125 | 0.136", "0.75 | 1.08 | 0.272 | 0.034", "1.00 | 1.45 | 0.463 | 0.000", "1.51 | 2.18 | (0.845) | 0.137", "2.07 | 2.99 | – | 0.594", "2.65 | 3.83 | – | 1.393", "3.27 | 4.73 | – | 2.593"]}, "host_crystal": {"primitive_cell_Å": ["3.1839 0.0000 0.0000", "-1.5920 2.7574 0.0000", "0.0000 0.0000 5.1846"], "supercell_matrix": [[3, -1, 1], [-2, -3, 2], [1, -2, -2]], "nearest_image_Å": 12.6, "means_over_directions_in_r²SCAN": {"optical_permittivity": 5.43, "static_permittivity": 9.95, "mean_longitudinal_optical_phonon_meV": 91}, "masses_of_one_band_and_valley_in_HSE06": {"electron": {"density_of_states": 0.2, "harmonic_mean": 0.2}, "hole": {"density_of_states": 1.4, "harmonic_mean": 0.51}}}, "notes_on_the_results": {"notes_with_values_in_HSE06_unless_they_name_another_method": ["Mn_Ga–F_i(+2) has opposed moments, and may be a broken-symmetry stand-in for its true spin state.", "This Mn_Ga–F_i(+1) lies 0.06 eV above the lowest that was found at that charge, and so is metastable. The level between the two charges' lowest states is at 0.17 eV from the valence band's edge.", "Mn_Ga–F_i(+1) has opposed moments, and may be a broken-symmetry stand-in for its true spin state.", "In r²SCAN an atom ended over 0.25 Å from its start, so the values are for another structure than HSE06's.", "In r²SCAN the level lies outside the gap, so one of the two charges would give up its carrier to a band.", "In r²SCAN an atom moves by over 0.6 Å, so one straight vibration describes the change only roughly."]}, "run_times": ["HSE06 relaxation and search for lower electronic states in our DFT code, 4 runs (157 atoms): 27 to 40 s each on one H100.", "HSE06 in our DFT code: both charges' relaxations, the points of both curves, and the searches for lower electronic states (157 atoms): 283 s on one H100.", "HSE06 relaxation of the perfect supercell, and band edges in the primitive cell, in our DFT code (156 atoms): 16 s on one H200.", "HSE06 electron–phonon couplings with the band edges in our DFT code (157 atoms): 184 s on one H100.", "DD-r²SCAN in our DFT code: both charges' relaxations, the points of both curves, and the searches for lower electronic states (157 atoms): 319 s on one H100.", "DD-r²SCAN relaxation of the perfect supercell, and band edges in the primitive cell, in our DFT code (156 atoms): 23 s on one H200.", "HISS in our DFT code: both charges' relaxations, the points of both curves, and the searches for lower electronic states (157 atoms): 300 s on one H100.", "HISS relaxation of the perfect supercell, and band edges in the primitive cell, in our DFT code (156 atoms): 27 s on one H200.", "r²SCAN in our DFT code: both charges' relaxations, the points of both curves, and the searches for lower electronic states (157 atoms): 1,674 s on 32 vCPUs (Intel Xeon 6975P-C).", "r²SCAN relaxation of the perfect supercell, and band edges in the primitive cell, in our DFT code (156 atoms): 24 s on 32 vCPUs (AMD EPYC)."]}